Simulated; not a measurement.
{"formula": "BaLaCuSeS2", "space_group": "Cmcm", "property": "band gap", "method": {"name": "HSE06, without phonons or spin–orbit coupling, but for the values that name the coupling", "program": "dft", "known_error": "In our tests on 80 compounds of Cu or Ag, HSE06 missed the measured gap by 0.35 eV on average, and was usually too narrow."}, "notes": ["Coordinates of k are in the reciprocal axes of the conventional cell."], "structure": {"cell": {"a": 4.173, "b": 13.638, "c": 11.053}, "sites": [["Ba", "4c", 0, 0.2444, 0.25], ["La", "4a", 0, 0, 0], ["Cu", "4c", 0, 0.5321, 0.25], ["Se", "4c", 0, 0.9252, 0.25], ["S", "8f", 0, 0.3683, 0.5791]], "relaxed_in": "r²SCAN+rVV10", "starting_structure": "a calculated one from the Open Quantum Materials Database"}, "values": {"band_gap_eV": 2.16, "gap_type": "indirect", "valence_top_at": "Γ", "conduction_bottom_at": "zone-boundary point k = (0, 1, 0)", "least_direct_gap_eV": 2.32, "least_direct_gap_at": "zone-boundary point k = (0, 1, 0)", "band_gap_with_spin_orbit_eV": 2.15}, "ground_state": {"method": "r²SCAN+rVV10", "program": "dft", "energy_above_hull_meV_per_atom": 27, "band_gap_eV": 1.53, "magnetic_order": "none"}, "notes_on_the_results": {"notes": ["The gap with spin–orbit coupling is HSE06's, less the 0.01 eV that the coupling takes from the gap in r²SCAN on this structure."]}, "run_times": {"this_property": ["HSE06 single point with band energies (12 atoms, 48 k-points, bands at 1 k-point): 34 s on 16 vCPUs (AMD EPYC).", "r²SCAN single point, 2 runs (12 atoms): 15 s (40 k-points) and 26 s (144 k-points) on 4 vCPUs (AMD EPYC).", "r²SCAN single point with band energies, 2 runs (12 atoms, 40 k-points): 14 s (bands at 8 k-points) and 31 s (bands at 52 k-points) on 4 vCPUs (AMD EPYC).", "r²SCAN+SOC single point with band energies (12 atoms, 40 k-points, with a search for the band edges over many further k-points): 38 s on 16 vCPUs (AMD EPYC).", "Together these used 25 vCPU-minutes.", "Of these, the runs added for a study of the band edges with spin–orbit coupling (methods run: r²SCAN, r²SCAN+SOC) used 16 vCPU-minutes.", "A calculation may also rest on runs that weren't added for it."]}}